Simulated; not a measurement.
{"formula": "NiGa2O4", "space_group": "Imma", "property": "phonon spectrum", "method": {"name": "harmonic phonons by finite displacements in r²SCAN+U", "program": "The DFT code for the forces and phonopy 4.13 for the interpolation, with our own scripts for the force constants and sums", "known_error": "In our tests of r²SCAN on magnetic insulators, mostly with a U, the highest optical frequency at Γ, without any longitudinal shift, was typically 1% from the measured one and at worst 35% (17 crystals), and the entropy, which lacks the spins' part, up to 22% too low (4)."}, "notes": ["The force constants are from frozen waves at 5 distinct wavevectors, on a superlattice that is at least 11 Å across.", "The LO–TO splitting is from Born charges and ε∞ found by perturbation theory with PBEsol+U, on the crystal as relaxed in PBEsol+U, with a U of 6.2 eV on Ni, so the longitudinal modes and the highest frequency are less sure than the rest.", "The sums over the modes are given whether or not the crystal survives to each temperature, and leave out anharmonicity, thermal expansion and the spins' part.", "An instability between the calculated wavevectors could be missed, as could a weak one to a uniform strain.", "The Debye temperature is that of a Debye spectrum with the same mean frequency, and can lie far from the usual one, which rests on the sound waves.", "The dispersion's lines are in the reciprocal axes of the conventional cell, and run from Γ up to the wave that doubles the primitive cell. A point with * is interpolated, which is least sure for the lowest branches, and can make a real mode imaginary. At ζ = 0 the longitudinal modes have their shift for that direction.", "Wavevectors q are in the reciprocal axes of the conventional cell.", "The remaining notes are on the crystal's structure and ground state.", "In our tests on oxides of divalent Mn or Ni, the gap in r²SCAN with a U was mostly too narrow, by up to 1.8 eV.", "r²SCAN+U can choose the wrong magnetic order, or give one to a crystal that really has none."], "caution": "The crystal's structure or ground state is in some doubt; see the notes after the results.", "values": {"has_imaginary_modes": false, "highest_frequency_cm-1": 727, "optical_frequencies_at_gamma_cm-1": [147, 155, 160, 183, 191, 192, 205, 210, 211, 230, 234, 336, 339, 343, 344, 346, 350, 351, 364, 371, 390, 393, 409, 420, 430, 462, 470, 501, 508, 520, 537, 557, 582, 591, 606, 621, 636, 705, 727], "frequencies_at_zone_boundary_cm-1": {"q = (1/2, 0, 1/2)": [105, 107, 133, 137, 145, 174, 187, 188, 193, 211, 235, 238, 255, 265, 272, 306, 318, 347, 355, 365, 376, 387, 399, 401, 402, 425, 440, 449, 498, 509, 512, 515, 523, 526, 573, 586, 618, 626, 645, 651, 715, 722], "q = (0, 1/2, 1/2)": [109, 115, 116, 123, 150, 179, 187, 188, 218, 227, 231, 245, 255, 258, 279, 300, 302, 340, 346, 363, 384, 385, 403, 404, 413, 422, 428, 466, 490, 494, 512, 514, 521, 544, 562, 565, 600, 600, 676, 677, 711, 725], "q = (0, 0, 1)": [129, 138, 144, 146, 171, 179, 187, 189, 207, 223, 233, 242, 245, 253, 293, 294, 300, 310, 345, 346, 376, 384, 408, 435, 436, 439, 454, 468, 482, 503, 514, 518, 539, 539, 549, 557, 610, 622, 672, 675, 702, 710], "q = (1/2, 1/2, 0)": [133, 133, 144, 144, 182, 182, 196, 196, 203, 203, 233, 233, 243, 243, 298, 298, 304, 304, 357, 357, 396, 396, 412, 412, 422, 422, 460, 460, 492, 492, 523, 523, 541, 541, 573, 573, 589, 589, 680, 680, 704, 704]}, "dispersion_cm-1": {"(ζ, 0, 0)": {"ζ = 0": [0, 0, 0, 147, 155, 163, 183, 192, 200, 205, 210, 211, 230, 234, 336, 340, 343, 344, 346, 350, 351, 364, 371, 390, 409, 420, 426, 462, 470, 482, 501, 508, 520, 537, 582, 591, 606, 621, 636, 673, 705, 727], "ζ = 1/2*": [92, 116, 152, 160, 161, 165, 175, 179, 190, 202, 210, 234, 247, 274, 303, 306, 306, 343, 355, 375, 378, 379, 387, 398, 419, 420, 446, 456, 501, 503, 505, 523, 524, 524, 580, 583, 616, 628, 631, 679, 699, 722], "ζ = 1": [129, 138, 144, 146, 171, 179, 187, 189, 207, 223, 233, 242, 245, 253, 293, 294, 300, 310, 345, 346, 376, 384, 408, 435, 436, 439, 454, 468, 482, 503, 514, 518, 539, 539, 549, 557, 610, 622, 672, 675, 702, 710]}, "(0, ζ, 0)": {"ζ = 0": [0, 0, 0, 147, 158, 160, 183, 191, 192, 205, 210, 211, 230, 234, 336, 339, 344, 346, 348, 350, 351, 364, 371, 393, 409, 420, 430, 452, 470, 501, 508, 518, 520, 537, 557, 582, 591, 606, 636, 705, 708, 727], "ζ = 1/2*": [90, 117, 133, 154, 163, 178, 183, 193, 200, 200, 211, 241, 253, 279, 289, 301, 302, 338, 344, 370, 373, 388, 400, 402, 418, 418, 433, 473, 487, 507, 511, 515, 526, 542, 553, 571, 597, 598, 670, 696, 698, 722], "ζ = 1": [129, 138, 144, 146, 171, 179, 187, 189, 207, 223, 233, 242, 245, 253, 293, 294, 300, 310, 345, 346, 376, 384, 408, 435, 436, 439, 454, 468, 482, 503, 514, 518, 539, 539, 549, 557, 610, 622, 672, 675, 702, 710]}, "(0, 0, ζ)": {"ζ = 0": [0, 0, 0, 147, 155, 160, 183, 191, 195, 205, 210, 211, 230, 235, 336, 339, 343, 345, 346, 350, 351, 364, 371, 390, 393, 420, 430, 462, 470, 494, 501, 508, 520, 537, 557, 582, 606, 621, 636, 688, 716, 727], "ζ = 1/2*": [84, 88, 142, 152, 154, 161, 179, 186, 202, 209, 211, 214, 227, 268, 321, 321, 323, 339, 347, 350, 362, 383, 397, 398, 403, 428, 438, 462, 487, 500, 507, 513, 519, 532, 556, 573, 618, 629, 630, 685, 709, 724], "ζ = 1": [129, 138, 144, 146, 171, 179, 187, 189, 207, 223, 233, 242, 245, 253, 293, 294, 300, 310, 345, 346, 376, 384, 408, 435, 436, 439, 454, 468, 482, 503, 514, 518, 539, 539, 549, 557, 610, 622, 672, 675, 702, 710]}}, "density_of_states": {"bin_width_cm-1": 40, "percent_of_modes": [0, 1, 2, 8, 11, 7, 6, 6, 6, 9, 8, 4, 8, 6, 6, 3, 3, 5, 1]}, "mean_frequency_cm-1": 382, "mean_frequency_by_element_cm-1": {"Ni": 251, "Ga": 243, "O": 484}, "debye_temperature_of_the_mean_frequency_K": 733, "widest_gap_cm-1": 0, "zero_point_energy_meV_per_atom": 71.0, "vibrational_free_energy_meV_per_atom": {"50 K": 71, "100 K": 70, "200 K": 63, "298 K": 50, "600 K": -27, "1000 K": -183}, "vibrational_entropy_J_per_K_mol_atoms": {"50 K": 0.5, "100 K": 3.0, "200 K": 9.9, "298 K": 16.5, "600 K": 31.3, "1000 K": 43.4}, "isochoric_heat_capacity_J_per_K_mol_atoms": {"50 K": 1.6, "100 K": 6.2, "200 K": 14.2, "298 K": 18.6, "600 K": 23.0, "1000 K": 24.2}, "isochoric_specific_heat_at_298_K_J_per_g_K": 0.496, "mean_on_site_force_constant_N_per_m": {"Ni": 254, "Ga": 301, "O": 239}, "rms_displacement_along_one_axis_at_298_K_Å": {"Ni": 0.06, "Ga": 0.059, "O": 0.066}, "rms_displacement_along_one_axis_at_0_K_Å": {"Ni": 0.037, "Ga": 0.035, "O": 0.05}, "rms_displacement_by_axis_at_298_K_Å": {"Ni": {"a": 0.06, "b": 0.061, "c": 0.06}, "Ga": {"a": 0.062, "b": 0.057, "c": 0.058}, "O": {"a": 0.067, "b": 0.066, "c": 0.065}}}, "measured": ["Measured on NiGa2O4 (Fd-3m): standard entropy 130.2 J/(mol K) (298 K).", "Measured on NiGa2O4 (Fd-3m): standard entropy 130.2 J/(mol K), or 18.6 J/(K·mol of atoms) (298 K)."], "structure": {"cell": {"a": 5.79, "b": 5.909, "c": 8.256}, "sites": [["Ni", "4c", 0.25, 0.25, 0.25], ["Ga", "4a", 0, 0, 0], ["Ga", "4e", 0, 0.25, 0.6328], ["O", "8h", 0, 0.0066, 0.2369], ["O", "8i", 0.2352, 0.25, 0.0005]], "relaxed_in": "r²SCAN+U (U = 2.4 eV on Ni)", "starting_structure": "a calculated one from the Materials Project"}, "ground_state": {"method": "r²SCAN+U", "program": "dft", "energy_above_hull_meV_per_atom": 6, "magnetic_order": "antiferromagnetic"}, "notes_on_the_results": {"notes": ["The optical frequencies at Γ are without the shift of the longitudinal modes, which takes none above the highest.", "The zone's boundary is listed only where a wave doubles the cell. The softest mode there has 62% of its kinetic energy on Ga, 21% on O and 17% on Ni.", "The spectrum has no gap wider than 6 cm⁻¹.", "The forces are those of its calculated antiferromagnetic order at 0 K.", "The remaining notes are on the crystal's structure and ground state.", "The crystal lies 6 meV per atom above another structure of this formula, one from OQMD in space group P4_122."]}, "run_times": {"this_property": ["r²SCAN+U single point, 65 runs (spin-polarised): from 20 s (28 atoms, 108 k-points) to 4.9 min (56 atoms, 54 k-points) on 16 vCPUs, summing to 74 min.", "PBEsol+U single point (28 atoms, 36 k-points, spin-polarised): 13 s on 4 vCPUs (AMD EPYC).", "PBEsol+U single point (28 atoms, 150 k-points, spin-polarised): 11 s on 16 vCPUs (AMD EPYC).", "PBEsol+U relaxation (28 atoms, 36 k-points, spin-polarised, 5 steps): 16 s on 16 vCPUs (AMD EPYC).", "PBEsol+U single point with band energies, 2 runs (28 atoms, 150 k-points, spin-polarised): 16 s (bands at 4 k-points) and 23 s (bands at 72 k-points) on 16 vCPUs (AMD EPYC).", "PBEsol+U DFPT permittivity and Born charges with their ground state (28 atoms, 72 k-points, 288-point k-mesh for the field's response in a reduced basis, spin-polarised): 9.1 min on 16 vCPUs (AMD EPYC).", "phonopy, phonon spectrum and thermal properties from given force constants (14 atoms): 5 s on 4 vCPUs (AMD EPYC).", "phonopy, phonon density of states from given force constants (14 atoms): 3 s on 4 vCPUs (AMD EPYC).", "phonopy, phonon dispersion from given force constants (14 atoms): 2 s on 4 vCPUs (AMD EPYC).", "Together these used 23 vCPU-hours."]}}